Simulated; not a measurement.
{"formula": "Ba2NdMoO6", "space_group": "C2/m", "property": "band gap and magnetic moments under pressure", "method": {"name": "r²SCAN+U (U = 2.7 eV on Mo), from cells of slightly less and more volume with the shape and atoms relaxed, at 0 K", "program": "our DFT code", "known_error": "In our tests of r²SCAN on nine mostly stiff crystals without moments, the gap's dE/d ln V was on average 1.0 eV from the measured one and its dE/dP 7 meV per GPa, though a soft crystal's error per GPa can be many times that, and those tests say nothing of a magnet's slopes; none of those tests used our PAW files with 4f in the core."}, "notes": ["With 4f held in the core, the band edges are those of the other electrons, and the real crystal may have a 4f level between them.", "The remaining notes are on the crystal's structure and ground state.", "A measured crystal that otherwise matches it is reported with a distortion to a lower symmetry, which the calculated one lacks.", "Nd is calculated as trivalent, with its 4f electrons held in the core, so their moment and levels are left out. Its PAW file is pslibrary's, regenerated with an added f projector that was set by agreement with VASP.", "The gap in r²SCAN+U may be too narrow, but a U on Mo or W can also open a gap in a crystal that is really a metal.", "r²SCAN+U can choose the wrong magnetic order, or give one to a crystal that really has none.", "A U can give moments to a compound with one d electron that really has none, as it does the metal SrVO₃, and VO₂, whose ions really pair.", "With a U, an order of the d orbitals can distort a crystal far more than it really does."], "caution": "Some of these results are doubtful; see the notes after them.", "structure": {"cell": {"a": 8.408, "b": 8.701, "c": 5.994, "beta": 134.44}, "sites": [["Ba", "4g", 0, 0.2523, 0], ["Nd", "2c", 0, 0, 0.5], ["Mo", "2d", 0, 0.5, 0.5], ["O", "4h", 0, 0.2675, 0.5], ["O", "4i", 0.2328, 0, 0.4121], ["O", "4i", 0.3131, 0, 0.037]], "relaxed_in": "r²SCAN+U (U = 2.7 eV on Mo)", "starting_structure": "a calculated one from the Materials Project"}, "values": {"gap_slope_with_pressure_meV_per_GPa": -5.6, "gap_slope_with_log_volume_eV": 0.74, "least_direct_gap_slope_with_log_volume_eV": -0.45, "log_moment_slope_with_log_volume": 0.38, "hydrostatic_bulk_modulus_GPa": 133}, "ground_state": {"method": "r²SCAN+U", "program": "our DFT code", "energy_above_hull_meV_per_atom": 5, "band_gap_eV": 0.96, "magnetic_order_without_4f_moments": "antiferromagnetic"}, "notes_on_the_results": {"notes": ["With 2% less and more volume (steps of 0.02 in ln V), and the shape and atoms relaxed, in the same magnetic order, the pressure changes by +2.77 and −2.54 GPa, which is a bulk modulus of 133 GPa. Each 1% of volume changes a by 0.36%, b by 0.27% and c by 0.37%, and the angles too.", "The r²SCAN+U gap changes by −13 meV when squeezed and by +16 meV when stretched, so dE/d ln V is 0.74 eV and dE/dP is −5.6 meV per GPa.", "The least direct gap changes by +13 meV when squeezed and by −5 meV when stretched, so its dE/d ln V is −0.45 eV and its dE/dP is 3.4 meV per GPa. The two sides differ, so that slope is rough.", "The integral of the spin density's size, which is 0.12 μB per atom, changes by −0.76% when squeezed and by +0.74% when stretched, so d ln m/d ln V is 0.38.", "Its elastic constants didn't settle whether the structure is mechanically stable, and these results are for it with its symmetry kept.", "A slope of under 1 eV in the volume is within the method's error, so even its sign is unsure.", "The remaining notes are on the crystal's structure and ground state.", "The crystal's relaxation began in space group I4/m with 10 atoms in the primitive cell, and didn't keep that symmetry."]}, "run_times": {"this_property": ["Our DFT code, r²SCAN+U relaxation in a fixed cell, 7 runs (20 atoms, 147 k-points, spin-polarised): from 36 s (2 steps) to 2.1 min (5 steps) on 16 vCPUs (Intel Xeon), summing to 9.4 min.", "Our DFT code, r²SCAN+U single point with band energies, 3 runs (20 atoms, 147 k-points, bands at 54 k-points, spin-polarised): 33 to 64 s each on 16 vCPUs (Intel Xeon), summing to 2.5 min.", "Together these used 3.2 vCPU-hours."]}}